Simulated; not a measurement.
{"material": "amorphous Al₅₅B₂₆Si₁₉ oxynitride with 5% N", "nominal_atomic_percent": {"Al": 21.52, "B": 10.17, "N": 3.04, "O": 57.83, "Si": 7.43}, "how_its_cells_were_made": "The learned potential PET-MAD-S 1.6 cooled 6 melts of about 98 atoms (starting temperature 3200 to 4200 K) at 87 to 110 K/ps, with its pressure corrected to DFT's, to 45% of their starting temperature, and then to 300 K in a few ps. VASP, in r²SCAN+rVV10 without spin, then relaxed each glass's atoms and volume at 0 K. Springs kept the hot anions from pairing. So fast a quench leaves more disorder than a real glass has, and the composition may really crystallise or unmix.", "cell": "Number 2 of 6. One cell's values scatter about the glass's.", "atoms_in_the_cell": {"Al": 21, "B": 10, "N": 3, "O": 58, "Si": 8}, "structure": {"method": "A learned potential's quench, last relaxed in r²SCAN+rVV10 by our DFT code.", "cubic_cell_side_angstrom": 10.591, "positions_angstrom": {"Al": [[9.24, 0.22, 0.79], [9.77, 5.89, 5.89], [3.59, 2.78, 10.33], [1.09, 9.51, 1.77], [6.97, 5.79, 7.41], [1.55, 3.81, 6.04], [3.33, 8.51, 4.84], [8.27, 0.63, 3.64], [0.65, 8.59, 9.82], [3.56, 1.57, 6.9], [9.4, 2.66, 5.38], [7.39, 9.53, 8.83], [4.35, 0.32, 9.22], [7.77, 3.01, 0.59], [3.07, 8.94, 7.88], [3.67, 0.25, 1.73], [4.37, 3.9, 7.85], [6.76, 2.79, 6.48], [2.48, 1.45, 3.71], [6.93, 6.78, 4.51], [4.91, 0.82, 4.66]], "B": [[7.89, 5.62, 1.86], [9.88, 2.52, 2.25], [4.64, 5.76, 10.05], [6.16, 9.46, 4.13], [0.64, 1.16, 6.99], [8.82, 2.79, 8.52], [1.19, 3.86, 3.04], [6.91, 0.79, 10.05], [4.94, 7.16, 6.46], [9.46, 6.74, 8.62]], "N": [[2.0, 0.28, 2.45], [4.35, 1.49, 2.99], [7.44, 5.54, 3.24]], "O": [[8.11, 6.18, 8.83], [4.27, 9.19, 1.47], [1.72, 9.15, 5.21], [7.9, 3.18, 9.39], [10.07, 6.45, 7.49], [5.19, 3.96, 3.76], [2.83, 7.26, 3.75], [8.32, 4.55, 1.16], [0.05, 9.9, 0.32], [1.89, 2.98, 10.08], [1.95, 8.38, 0.56], [10.2, 4.27, 5.4], [6.06, 4.23, 7.26], [9.66, 8.98, 5.33], [7.52, 3.27, 4.94], [0.47, 2.04, 5.95], [4.0, 4.79, 9.3], [8.67, 10.31, 2.29], [5.32, 6.73, 5.24], [3.79, 7.97, 6.54], [8.45, 2.68, 7.15], [4.31, 2.26, 8.67], [6.11, 0.19, 9.08], [4.36, 3.52, 1.13], [10.08, 2.41, 8.92], [7.94, 6.15, 5.93], [6.02, 5.7, 10.11], [6.76, 2.93, 2.36], [6.57, 1.69, 0.34], [0.25, 8.61, 2.96], [3.18, 0.97, 5.25], [8.17, 0.15, 9.96], [1.49, 8.66, 8.36], [9.83, 7.56, 9.62], [9.33, 2.17, 3.48], [8.03, 9.55, 7.27], [6.57, 0.21, 4.02], [1.08, 4.09, 7.73], [3.75, 0.99, 0.13], [6.87, 8.24, 9.78], [3.95, 9.05, 9.48], [6.99, 8.44, 4.05], [3.97, 6.74, 0.13], [1.38, 5.2, 2.97], [7.8, 6.81, 1.14], [2.22, 5.35, 5.53], [8.74, 0.8, 5.37], [5.48, 1.64, 6.17], [4.78, 9.52, 4.48], [0.32, 6.85, 4.78], [10.42, 0.11, 7.23], [5.64, 6.9, 7.59], [3.29, 3.31, 6.6], [3.73, 10.54, 7.6], [1.66, 1.5, 7.88], [1.81, 3.07, 3.99], [9.27, 2.02, 1.1], [0.35, 3.31, 2.11]], "Si": [[3.59, 8.29, 0.32], [0.4, 8.52, 4.53], [6.84, 4.02, 3.64], [1.82, 6.12, 4.23], [7.24, 6.77, 10.22], [9.19, 10.14, 6.34], [5.01, 2.93, 2.46], [1.04, 2.88, 8.75]]}}, "density": {"method": "The volume that VASP's r²SCAN+rVV10 gave after the learned potential's quench.", "known_error": "It was 4% from the measured density (root mean square) in 45 oxide glasses and dense films.", "g_per_cm3": 2.61}, "thermal_conductivity": {"method": "Calculated by the harmonic theory of Allen and Feldman, in r²SCAN+rVV10 without spin, by our plane-wave PAW DFT code. That relaxed the cell's atoms again at its volume, to 0.003 eV/Å, and found its force constants by perturbation theory, at 500 eV and Γ. They were interpolated to 4×4×4 wavevectors, with the long-ranged forces of the Born charges. A mode's diffusivity sums its couplings to the others by the heat flux, and we gave that sum's delta function a Gaussian's standard deviation of 1.6 meV, which is four spacings of the lower half of the modes. The modes have Bose–Einstein statistics, and the structure is frozen at every temperature. Anharmonicity, the long free paths of sound waves, any electrons' heat and a film's interfaces are left out.", "known_error": "It usually reads low, and it failed its check on films. For about 55 bulk oxide glasses at room temperature, it gave a median 0.8 of the measured value, and 0.65 to 1.1 for eight in ten. About a quarter of those were measured as diffusivities, which we multiplied by our own heat capacities. For 19 oxide and nitride films the median was 0.8 too, but that range was 0.5 to 1.6, and it predicted the changes between one laboratory's films no better than assuming none. In–Zn and In–Ga–Zn oxides read 0.45 to 0.75, and no oxide of Hf or Zr could be checked. Other temperatures are nearly unchecked, and the cold values can be much lower still, as Si₃N₄'s was at 100 K.", "at_300_k_w_per_m_k": 0.945, "along_x_y_and_z_at_300_k_w_per_m_k": [0.941, 0.909, 0.986], "by_temperature_w_per_m_k": {"100 K": 0.42, "150 K": 0.616, "200 K": 0.76, "250 K": 0.866, "300 K": 0.945, "400 K": 1.05, "500 K": 1.11, "600 K": 1.15}}, "dielectric_response": {"method": "Perturbation theory in r²SCAN+rVV10 by our DFT code, on a shifted 2×2×2 mesh, with the ions' part from the harmonic modes at Γ. One soft mode can dominate that part in a cell.", "known_error": "These weren't themselves checked against measurements. In 356 oxide cells both constants were a median 2% above those of a method in VASP, whose static constant erred by about 25% against measured oxides. That one was 1.6 to 1.8 times too high for five of nine films with much La or Zr, and only 0.4 to 0.6 of the four highest measured constants, those of Nb₂O₅, SrTa₂O₆, LaLuO₃ and a bismuth borate.", "electronic_dielectric_constant": 2.55, "static_dielectric_constant": 6.13, "mean_born_charges_e": {"Al": 2.72, "B": 2.16, "N": -2.0, "O": -1.68, "Si": 3.09}}, "run_times": ["r²SCAN+rVV10 relaxation, perturbation theory with a field and Allen–Feldman sums in our DFT code (100 atoms): 320 s on 16 vCPUs (AMD EPYC)."]}